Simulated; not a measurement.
{"compound": "Al2(C5H9O2)2(Et)4", "formula": "C18H38Al2O4", "g_per_mol": 372.5, "ligands_with_charges_guessed_from_their_bond_lengths": {"C5H9O2": "[O-]CC1CCCO1, bound by 2 O to 2 metal atoms", "Et": "C[CH2-], bound by 1 C"}, "crystal": "The start is a measured structure (at 203 K, 2005, doi:10.1021/om0493199; COD 4060160). As it's used here, it's in P2_1/c and is made of molecules, with 4 C18H38Al2O4 in a primitive cell.", "method": "Plane-wave PAW DFT in VASP 6.6.1, at 520 eV, without spin–orbit coupling. rev-vdW-DF2 relaxed the crystal, with its cell and in its starting symmetry unless a mode at Γ proved clearly unstable, and the free molecule. r²SCAN-D4, r²SCAN+rVV10 and, in all but the dearest crystals, PBE0-D4 are single points on those structures. The compound is taken to stay this crystal and to evaporate whole: melting, other crystal forms, the loss of a ligand and decomposition weren't calculated, so a value doesn't show that it can be sublimed. Each molecule is in a cube that keeps it over 9 Å from its images, with a dipole correction. The crystal's k-mesh is 2×1×1 for its energies, in a primitive cell of 7.8×15.2×17.9 Å, and repeats over at least 10.5 Å for its relaxation. PBE0's exact exchange is cut off at 7 Å in both phases. No other size of molecule was tried in the vapour. Its vibrations weren't calculated, so it has no vapour pressure, and the crystal's stability is untested.", "known_errors": ["In a check against measurements, rev-vdW-DF2 met our marks for enthalpies and temperatures, but missed our mark for changes between like compounds. They're mostly halides, carbonyls, cyclopentadienyls and β-diketonates, with no amide or alkoxide. Some vibrations, single points and gases' shapes were redone after its first scores.", "On 69 measured crystals the enthalpy's mean error was 13% in rev-vdW-DF2, 13% in r²SCAN-D4, 19% in r²SCAN+rVV10 and 11% in PBE0-D4, with biases of +8%, +3%, +17% and +3%. Part of that is the measurements', as two of one compound differ by 13% on average, in the 39 that have several. In rev-vdW-DF2 the change between 92 like pairs was off by 14 kJ/mol (81% of its mean size), with the right sign in 40 of the 53 changes of 10 kJ/mol or more.", "On 29, the kelvins at which a measured pressure is reached were off by 8%, 12%, 8% and 12%, in that order of methods, and the pressures by a mean 1.0, 1.6, 1.0 and 1.7 powers of ten. For the 16 metal-organics, hypothetical packings included, log10 of the calculated pressure over the measured one averaged +1.2, +1.9, +0.1 and +2.4, and 9 M(acac)3's entropies of sublimation were 12 to 20% too high, which r²SCAN+rVV10's high enthalpies offset.", "Hypothetical packings were off by 24% in 25 enthalpies and 15% in 6 temperatures, in rev-vdW-DF2. The worst temperature, ZrBr4's, was off by -44%.", "A second DFT program, our DFT code, repeated 44 early crystals' static energies on the same structures. It differed by a mean 1.5% in r²SCAN+rVV10, but was always lower in rev-vdW-DF2: by 4 to 7% for compounds with carbon, and by up to 18% for halides.", "In small crystals, 680 eV (six tested) or finer grids (five) moved the static energies by 0.6% at most. Another 3 Å on the least vacuum and the mesh's least repeat (eleven) moved them by up to 0.3%, or 2% in SbI3. A larger cell for the vibrations moved six crystals' entropies by up to 1.6%, and their lowest optical modes by up to 7%, but in 39 whose first cell had forces of over 0.04 eV/Å it moved the entropy by up to 6%, and in 17 of those a low mode by 10 to 58%. ", "For a random 30 early molecules of over 35 atoms, a longer search of the gas's shapes, from another seed, gained at most 0.6 kJ/mol (0.3% of the static energy). "], "spin": {"net_unpaired_electrons": "0", "about": "No other spin of the crystal's own molecule was calculated. The monomer's spin was chosen separately."}, "sublimation": [{"change": "Al2(C5H9O2)2(Et)4, crystal → Al2(C5H9O2)2(Et)4, gas", "static_energy_kJ_per_mol": {"rev-vdW-DF2": 152.4, "r²SCAN-D4": 138.3, "r²SCAN+rVV10": 157.6, "PBE0-D4": 128.1, "range": "29.5 kJ/mol, 20% of their mean size"}, "enthalpy_at_298_K_kJ_per_mol_guessed_as_2RT_less": {"rev-vdW-DF2": 147.5, "r²SCAN-D4": 133.3, "r²SCAN+rVV10": 152.6, "PBE0-D4": 123.2, "range": "29.4 kJ/mol, 21% of their mean size"}}, {"change": "1/2 Al2(C5H9O2)2(Et)4, crystal → AlC9H19O2 (the monomer), gas", "static_energy_kJ_per_mol": {"rev-vdW-DF2": 153.3, "r²SCAN-D4": 149.7, "r²SCAN+rVV10": 160.8, "PBE0-D4": 144.4, "range": "16.4 kJ/mol, 11% of their mean size"}, "enthalpy_at_298_K_kJ_per_mol_guessed_as_2RT_less": {"rev-vdW-DF2": 148.4, "r²SCAN-D4": 144.7, "r²SCAN+rVV10": 155.9, "PBE0-D4": 139.4, "range": "16.5 kJ/mol, 11% of their mean size"}}], "parts_of_the_first_static_energy_kJ_per_mol": {"parting_the_rigid_molecules_in_rev-vdW-DF2": 164.6, "their_relaxing_in_the_gas_in_rev-vdW-DF2": -12.1, "the_D4_term_of_r²SCAN-D4": 83.0, "the_D4_term_of_PBE0-D4": 131.1}, "in_rev-vdW-DF2": {"mean_bonds_Å": {"measured": {"Al–O": 1.983, "Al–C": 1.975}, "relaxed_crystal": {"Al–O": 1.996, "Al–C": 1.995}, "gas": {"Al–O": 2.016, "Al–C": 1.99}}, "crystal": {"density_g_per_cm3": 1.17, "short_contacts_between_molecules_Å": {"C···H": 2.74, "H···H": 2.2, "C···C": 3.5}, "space_group": "P2_1/c", "hall_symbol": "-P 2ybc", "cell_Å_and_degrees": [15.193, 7.825, 22.169, 90.0, 126.674, 90.0], "fractional_sites": "Al 0.5873 0.5730 0.0761; Al 0.9127 0.9722 0.4171; O 0.6202 0.4277 0.1740; O 0.4915 0.3885 0.0310; O 0.9526 0.7907 0.3641; O 0.0556 0.9072 0.4963; C 0.7943 0.7161 0.1121; C 0.4220 0.7822 0.0722; C 0.6186 0.4750 0.2371; C 0.4715 0.2713 0.0704; C 0.5455 0.3428 0.2377; C 0.5655 0.1818 0.2077; C 0.5779 0.2530 0.1492; C 0.7388 0.5455 0.1058; C 0.5430 0.7846 0.1021; C 0.8042 0.6827 0.4358; C 0.8576 0.1178 0.2728; C 0.9002 0.6436 0.3147; C 0.1144 0.7778 0.4894; C 0.9839 0.5839 0.3027; C 0.0935 0.6139 0.3801; C 0.0726 0.7764 0.4078; C 0.7792 0.8422 0.3875; C 0.8931 0.1662 0.3516; H 0.7452 0.7896 0.0592; H 0.8767 0.7002 0.1254; H 0.8045 0.7997 0.1561; H 0.3672 0.7659 0.0105; H 0.3945 0.8998 0.0845; H 0.4043 0.6741 0.0958; H 0.7035 0.4697 0.2889; H 0.5883 0.6070 0.2280; H 0.4464 0.1459 0.0418; H 0.4048 0.3193 0.0728; H 0.5677 0.3244 0.2945; H 0.4586 0.3814 0.2001; H 0.4974 0.0897 0.1825; H 0.6413 0.1163 0.2529; H 0.6388 0.1836 0.1466; H 0.7918 0.4724 0.1587; H 0.7323 0.4662 0.0619; H 0.5967 0.8119 0.1633; H 0.5565 0.8934 0.0763; H 0.8583 0.5930 0.4334; H 0.7306 0.6089 0.4193; H 0.8479 0.7175 0.4956; H 0.9226 0.0451 0.2763; H 0.8371 0.2290 0.2356; H 0.7847 0.0336 0.2433; H 0.8219 0.6870 0.2633; H 0.8845 0.5447 0.3428; H 0.2036 0.8036 0.5271; H 0.0992 0.6520 0.5045; H 0.9786 0.6638 0.2597; H 0.9718 0.4496 0.2846; H 0.1119 0.5064 0.4182; H 0.1628 0.6286 0.3771; H 0.0999 0.8925 0.3950; H 0.7260 0.9298 0.3922; H 0.7298 0.8061 0.3272; H 0.8306 0.2518 0.3465; H 0.9689 0.2446 0.3810"}, "gas": {"Al2(C5H9O2)2(Et)4": {"search": "The learned potential OrbMol-v2 relaxed 40 shaken starts, with any groups turned, and no other isomer tried. DFT relaxed the shape that it has in the crystal's start, and the potential's lowest. The first ended lower, by 0.4 kJ/mol.", "ligand_atoms_at_bonding_distance": "Al has 2 C and 3 O (×2)", "dipole_D": 0.0, "structure_Å": "Al -0.159 -0.349 1.455; Al 0.159 0.349 -1.455; O -1.598 0.956 2.576; O 1.598 -0.956 -2.576; O -0.759 0.867 0.168; O 0.759 -0.867 -0.168; C -1.627 -2.183 3.324; C 1.897 1.622 2.312; C 1.627 2.183 -3.324; C -1.897 -1.622 -2.312; C -1.504 1.665 3.840; C 1.504 -1.665 -3.840; C -1.509 2.029 0.454; C 1.509 -2.029 -0.454; C -1.848 3.109 3.502; C 1.848 -3.109 -3.502; C -2.914 2.939 2.407; C 2.914 -2.939 -2.407; C -2.422 1.715 1.633; C 2.422 -1.715 -1.633; C -1.248 -1.967 1.848; C 1.376 0.201 2.598; C 1.248 1.967 -1.848; C -1.376 -0.201 -2.598; H -0.733 -2.224 3.970; H -2.189 -3.118 3.495; H -2.254 -1.358 3.700; H 2.179 1.742 1.252; H 2.781 1.896 2.915; H 1.127 2.388 2.513; H 0.733 2.224 -3.970; H 2.189 3.118 -3.495; H 2.254 1.358 -3.700; H -2.179 -1.742 -1.252; H -2.781 -1.896 -2.915; H -1.127 -2.388 -2.513; H -2.231 1.223 4.544; H -0.487 1.517 4.227; H 2.231 -1.223 -4.544; H 0.487 -1.517 -4.227; H -2.113 2.325 -0.424; H -0.833 2.871 0.708; H 2.113 -2.325 0.424; H 0.833 -2.871 -0.708; H -2.217 3.669 4.373; H -0.962 3.629 3.108; H 2.217 -3.669 -4.373; H 0.962 -3.629 -3.108; H -3.007 3.822 1.757; H -3.899 2.741 2.856; H 3.007 -3.822 -1.757; H 3.899 -2.741 -2.856; H -3.236 1.045 1.310; H 3.236 -1.045 -1.310; H -2.170 -1.944 1.234; H -0.697 -2.857 1.484; H 1.146 0.097 3.676; H 2.200 -0.520 2.424; H 2.170 1.944 -1.234; H 0.697 2.857 -1.484; H -1.146 -0.097 -3.676; H -2.200 0.520 -2.424"}, "AlC9H19O2 (the monomer)": {"search": "The learned potential OrbMol-v2 relaxed 32 shaken starts, with its groups turned and its ligands swung about the metal. DFT relaxed the shape that it has in the crystal's start, and the potential's lowest. The second ended lower, by 3.9 kJ/mol.", "net_unpaired_electrons": 0, "ligand_atoms_at_bonding_distance": "Al has 2 C and 2 O", "dipole_D": 5.52, "structure_Å": "Al 0.893 0.541 0.684; O 1.626 -0.509 -0.547; O -0.833 -0.333 0.219; C 1.088 -1.474 2.843; C 0.461 2.736 -1.308; C 0.724 -1.083 -1.453; C -2.122 0.278 -0.096; C -2.414 -0.163 -1.522; C -1.823 -1.582 -1.560; C -0.560 -1.470 -0.713; C 1.290 0.024 2.548; C 0.663 2.449 0.191; H 1.713 -2.099 2.184; H 0.040 -1.779 2.677; H 1.338 -1.745 3.884; H 1.270 2.294 -1.912; H 0.433 3.815 -1.541; H -0.484 2.309 -1.686; H 1.150 -1.995 -1.916; H 0.467 -0.384 -2.283; H -2.864 -0.112 0.620; H -2.013 1.362 0.037; H -3.489 -0.142 -1.751; H -1.895 0.494 -2.236; H -1.585 -1.912 -2.583; H -2.528 -2.306 -1.123; H -0.380 -2.341 -0.064; H 2.335 0.306 2.781; H 0.675 0.630 3.241; H -0.156 2.908 0.779; H 1.571 2.979 0.539"}}}, "run_times": ["r²SCAN single point on a molecule, to choose its spin, in VASP, 2 runs (31 to 62 atoms): 53 to 88 s each on 16 vCPUs (AMD EPYC).", "rev-vdW-DF2 relaxation of a crystal and its cell in VASP (248 atoms): 5,181 s on 32 vCPUs (AMD EPYC).", "single points on a crystal, up to r²SCAN+rVV10, in VASP (248 atoms): 559 s on 32 vCPUs (Intel Xeon).", "single points on a crystal, up to PBE0, in VASP (248 atoms): 2,155 s on 32 vCPUs (AMD EPYC).", "rev-vdW-DF2 single point on a molecule in its crystal's shape, in VASP, 2 runs (62 atoms): 109 to 182 s each on 16 vCPUs (Intel Xeon).", "a search of a molecule's shapes, with the learned potential OrbMol-v2, 3 runs (31 to 62 atoms): 61 to 431 s each on 8 vCPUs (AMD EPYC, Intel Xeon).", "rev-vdW-DF2 relaxation of a molecule in VASP, 4 runs (31 to 62 atoms): 290 to 2,680 s each on 16 vCPUs (AMD EPYC, Intel Xeon).", "single points on a molecule, up to r²SCAN+rVV10, in VASP, 2 runs (31 to 62 atoms): 367 to 634 s each on 16 vCPUs (AMD EPYC).", "single points on a molecule, up to PBE0, in VASP, 2 runs (31 to 62 atoms): 96 to 548 s each on 16 vCPUs (Intel Xeon)."]}